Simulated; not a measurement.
{"formula": "KBe2GaCl6", "space_group": "C2/c", "property": "relaxed structure and formation energy", "method": {"name": "r²SCAN+rVV10", "program": "dft"}, "notes": ["DFT took every step of the relaxation. No distortion of lower symmetry was looked for, except any that an order of spins or orbitals brings, so the crystal may be unstable against one.", "The hull is built from a list of measured and predicted phases of these elements, in the same method. Most of those were relaxed by a learned potential and then loosely by DFT, which in a few left the potential's cell as it was.", "A label such as Cl1 counts that element's sites, in the structure's order.", "The formation energy is relative to bcc K, hcp Be, α-Ga and Cl₂ molecules.", "Our list of phases has no other structure of this formula, so none was compared.", "The gap of a halide in r²SCAN+rVV10 is typically 25 to 35% too narrow, by our tests."], "caution": "Some of these results are doubtful; see the notes after them.", "structure": {"cell": {"a": 13.346, "b": 11.929, "c": 5.779, "beta": 91.76}, "sites": [["K", "4e", 0, 0.1377, 0.25], ["Be", "8f", 0.2482, 0.1617, 0.8538], ["Ga", "4e", 0, 0.6087, 0.25], ["Cl", "8f", 0.1196, 0.3993, 0.2453], ["Cl", "8f", 0.1216, 0.0994, 0.7351], ["Cl", "8f", 0.2496, 0.3331, 0.7879]], "relaxed_in": "r²SCAN+rVV10", "before_relaxation": {"source": "a calculated one from the Alexandria database", "space_group": "C2/c", "cell": {"a": 11.925, "b": 13.014, "c": 8.597, "beta": 108.58}, "sites": [["K", "4e", 0, 0.1228, 0.25], ["Be", "8f", 0.2479, 0.1647, 0.7525], ["Ga", "4e", 0, 0.5876, 0.25], ["Cl", "8f", 0.1003, 0.3946, 0.1251], ["Cl", "8f", 0.1171, 0.0807, 0.6342], ["Cl", "8f", 0.2357, 0.3124, 0.744]]}}, "values": {"formation_energy_eV_per_atom": -1.63, "energy_above_hull_meV_per_atom": 74, "cohesive_energy_eV_per_atom": 3.59, "band_gap_eV": 4.54, "gap_is_direct": false, "least_direct_gap_eV": 4.56, "density_g_per_cm3": 2.45, "volume_Å3_per_atom": 22.99, "magnetic_order": "none", "dimensions_of_bonding": 3, "is_polar": false, "nearest_neighbours_Å": {"Be–Cl": 1.95, "Ga–Cl": 2.97, "K–Cl": 3.23}, "neighbours": {"K": "10 Cl at 3.23 to 3.51 Å", "Be": "4 Cl at 1.95 to 2.08 Å [BeCl₄ tetrahedron, angles 99 to 121°]", "Ga": "8 Cl at 2.97 to 3.40 Å [2 more Cl at 3.84 Å]", "Cl1": "1 Be at 2.01 Å, 3 Ga (1 at 2.97, 1 at 3.24 and 1 at 3.37 Å) and 1 K at 3.51 Å", "Cl2": "1 Be at 1.95 Å and 3 K (1 at 3.23, 1 at 3.26 and 1 at 3.46 Å)", "Cl3": "2 Be at 2.07 and 2.08 Å (81° apart), 1 K at 3.37 Å and 1 Ga at 3.40 Å"}, "shortest_distances_of_other_pairs_Å": {"Be–Be": 2.7, "Ga–Ga": 3.88}, "lowest_mixture_of_other_formulas": [{"formula": "BeCl2", "space_group": "I4_1/acd", "share_of_atoms": 0.5, "formation_energy_eV_per_atom": -1.707, "structure_is_from": "the Materials Project"}, {"formula": "K2BeCl4", "space_group": "Pnma", "share_of_atoms": 0.233, "formation_energy_eV_per_atom": -2.112, "structure_is_from": "the Materials Project"}, {"formula": "KGaCl4", "space_group": "P2_1/c", "share_of_atoms": 0.2, "formation_energy_eV_per_atom": -1.789, "structure_is_from": "the Materials Project"}, {"formula": "Ga", "share_of_atoms": 0.067}], "energy_above_that_mixture_meV_per_atom": 74}, "notes_on_the_results": {"notes": ["The crystal's relaxation moved far from the starting structure.", "Through its 4 Cl, Be shares edges with 1 Be and 1 Ga, and corners with 3 Ga. Through its 8 Cl, Ga shares faces with 2 Ga, edges with 2 Be and 2 Ga, and corners with 6 Be. That count leaves out K.", "Started from a learned potential's guess instead, DFT relaxes the crystal into another form, which isn't clearly lower.", "No moments survive from a start with parallel spins.", "The band gap is indirect, from a point near k = (0.01, 0.64, 0.41) to the zone-boundary point k = (0.5, 0.5, −0.5). At their nearest, the two edges' k-points lie 0.26 Å⁻¹ apart. The least direct gap lies at a point near k = (1, 0.07, −0.44). Here k is in the reciprocal axes of the conventional cell."], "on_the_method": {"known_error": "On compounds with a large volume per atom in our tests, it missed measured formation enthalpies by 0.06 eV per atom and volumes by 1.7% on average. Its competing phases and elements may have used any of our builds. Put on one zero, their energies agreed within 0.13 meV per atom in nine of ten, but about one magnetic run in fifty ended in another state."}}, "run_times": {"relaxation_and_ground_state": ["The learned potential PET-MAD, first guess at the structure, which DFT may not use (20 atoms): 11 s on 4 vCPUs (AMD EPYC).", "r²SCAN+rVV10 single point, 2 runs (20 atoms, 18 k-points, spin-polarised): 13 to 14 s each on 16 vCPUs (Intel Xeon).", "r²SCAN+rVV10 relaxation, 7 runs (20 atoms): from 10 s (16 k-points, 7 steps) to 33 s (18 k-points, 15 steps) on 16 vCPUs (Intel Xeon), summing to 2.2 min.", "r²SCAN+rVV10 single point with band energies, 3 runs (20 atoms, 24 k-points): from 8 s (bands at 15 k-points) to 23 s (bands at 69 k-points) on 16 vCPUs (Intel Xeon), summing to 43 s.", "Together these used 54 vCPU-minutes."]}}